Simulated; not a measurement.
{"formula": "NaHfAsSe", "space_group": "R3m", "property": "refractive index and optical absorption", "method": {"name": "r²SCAN by independent particles, moved to HSE06's gap, without excitons, local fields, phonons or spin–orbit coupling", "program": "dft", "known_error": "In our tests on 54 crystals with direct gaps over 1.2 eV, it missed the refractive index measured below the gap by 3% on average, while Abbe numbers were about a quarter too high, and absorption near the edge was often only half the measured."}, "notes": ["Coordinates of k are in the reciprocal axes of the conventional cell.", "The remaining notes are on the crystal's structure and ground state.", "With spin–orbit coupling a gap in r²SCAN is usually too narrow, so it needn't be nearer the real one than the gap without."], "caution": "Some of these results are doubtful; see the notes after them.", "values": {"refractive_index_at_long_wavelengths": 3.17, "electronic_permittivity": 10.1, "refractive_index_at_589_nm": 4.73, "refractive_index_at_589_nm_by_polarisation": {"across c": 5.24, "along c": 3.51}, "birefringence_at_long_wavelengths": 0.583, "birefringence_at_589_nm": 1.725, "abbe_number": null, "onset_of_direct_absorption_at_1_per_μm_eV": 1.96, "onset_above_band_gap_eV": 0.99, "onset_of_direct_absorption_at_10_per_μm_eV": 2.06, "direct_absorption_at_589_nm_per_μm": 12, "efficiency_of_an_ideal_solar_cell_0.5_μm_thick_by_direct_absorption_percent": 9.3}, "structure": {"cell": {"a": 3.871, "c": 21.504}, "sites": [["Na", "3a", 0, 0, 0], ["Hf", "3a", 0, 0, 0.1753], ["As", "3a", 0, 0, 0.5744], ["Se", "3a", 0, 0, 0.7647]], "relaxed_in": "r²SCAN", "starting_structure": "a calculated one from the Alexandria database"}, "ground_state": {"method": "r²SCAN", "program": "dft", "energy_above_hull_meV_per_atom": 33, "magnetic_order": "none"}, "notes_on_the_results": {"notes": ["Every transition is moved up by 0.40 eV, which makes the least direct gap 1.96 eV, as in HSE06. The band gap in HSE06 is 0.98 eV, and without phonons nothing is absorbed between the two.", "The transition across r²SCAN's least direct gap, at the zone-boundary point k = (0, 0, 1.5), is allowed: its Kane energy 2|p|²/m is 2.89 eV, as a mean over polarisations (4.3 across c and 0.03 along c). Several states lie at each end, and the Kane energy is summed over those at one end.", "Some polarisation reaches 1 per μm at 1.96 eV, and at 2.13 eV all of them do, a spread of 0.17 eV. By axis, it is first reached at 1.96 eV across c and 2.13 eV along c.", "Up to 9 eV, the mean ε₂, smoothed by 0.1 eV, has peaks of 23 at 2.4 eV, 5.9 at 3.9 eV and 8.8 at 5.7 eV.", "Light of 589 nm lies above the direct gap, so the index there is the real part of a complex one, which we haven't tested and which can change fast with the wavelength. The mean index doesn't rise from 656 nm to 486, where it is 4.16 and 3.28, so it has no Abbe number.", "Sunlight (AM1.5G) offers 49.6 mA/cm² above the band gap of 0.98 eV, of which a film 500 nm thick on a mirror, with no reflection at its front, absorbs 15.4 by direct transitions. With only the radiative loss of a perfect absorber with that gap, a film's efficiency would be 9.3%. With so indirect a gap a real film also absorbs with a phonon's help, as silicon does, and could be far more efficient.", "Spin–orbit coupling, which is left out, narrows the least direct gap by 0.20 eV, and may move the onsets by as much.", "The onsets share the error of HSE06's gap. In our tests on 27 semiconductors to which it gave under 1 eV, HSE06 missed the measured gap by 0.2 eV on average.", "The remaining notes are on the crystal's structure and ground state.", "At its size, the gap in r²SCAN is typically 20 to 40% too narrow, by our tests, and can be under half the real one."]}, "run_times": {"this_property": ["HSE06 single point with band energies (4 atoms, 196 k-points, bands at 4 k-points): 13 s on 16 vCPUs (AMD EPYC).", "r²SCAN single point with independent-particle optics (4 atoms, 432 k-points, 56 bands, k·p interpolation between the k-points): 36 s on 4 vCPUs (Intel Xeon).", "r²SCAN single point with independent-particle optics (4 atoms, 432 k-points, 1 k-point for the optics, 13 empty bands): 20 s on 4 vCPUs (Intel Xeon).", "Together these used 7.2 vCPU-minutes."]}}